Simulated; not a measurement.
{"formula": "HfZrPd2", "space_group": "Pmc2_1", "property": "Bader charges", "method": {"name": "r²SCAN, with Bader's analysis of the density", "program": "our DFT code", "known_error": "In our tests on over 100 crystals, our DFT code's and VASP's mean charges of an element differed by 0.01 e in the median, and by about 0.3 e at most, in perchlorates, where our DFT code's match a calculation with all the electrons."}, "notes": ["A Bader charge is not an oxidation state: in a salt it's usually smaller, and in an alloy it also counts how the atoms share the space.", "Our own script averages the atoms' charges, and gives any maximum of the density on a bond between two like atoms of a non-metal or metalloid to those atoms.", "Electrons between the atoms, as in an electride, count as an atom's unless the density has a maximum there.", "The values leave out spin–orbit coupling."], "caution": "The crystal's structure or ground state is in some doubt; see the notes after the results.", "values": {"mean_charges_e": {"Hf": 1.63, "Zr": 1.61, "Pd": -1.62}, "mean_basin_volumes_Å3": {"Hf": 14.8, "Zr": 14.5, "Pd": 22.9}}, "structure": {"cell": {"a": 4.419, "b": 5.401, "c": 6.285}, "sites": [["Hf", "2a", 0, 0.1038, 0], ["Zr", "2b", 0.5, 0.3974, 0.3545], ["Pd", "2a", 0, 0.4034, 0.6328], ["Pd", "2b", 0.5, 0.0895, 0.7228]], "relaxed_in": "r²SCAN", "starting_structure": "a guess, made by putting other elements into another crystal's structure, and relaxing or resizing it with learned potentials"}, "ground_state": {"method": "r²SCAN", "program": "our DFT code", "energy_above_hull_meV_per_atom": 16, "magnetic_order": "none"}, "notes_on_the_results": {"notes": ["The remaining notes are on the crystal's structure and ground state.", "Another structure of this formula, one from OQMD in space group Amm2, lies 16 meV per atom below the crystal."]}, "run_times": {"this_property": ["Our DFT code, r²SCAN single point with Bader charges (8 atoms, 588 k-points): 65 s on 4 vCPUs (AMD EPYC)."]}}